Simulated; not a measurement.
{"formula": "Ti2V4Ga3C3", "space_group": "C2/c", "property": "electric field gradients and quadrupole couplings", "method": {"name": "r²SCAN", "program": "dft", "known_error": "In our tests on 74 crystals, 83 quadrupole couplings of various elements lay typically 10% from the measured ones, and within 25% four times in five, though small ones can be far off."}, "notes": ["The gradients are for atoms at rest. Vzz is the tensor's principal value of largest size. A coupling is the size of eQVzz/h, for the isotope's tabulated quadrupole moment Q (Stone, IAEA, INDC(NDS)-0833, 2021). A site's number counts its element's sites in the structure's order."], "values": {"sites": {"Ti": {"Vzz_1e21_V_per_m2": 1.12, "asymmetry": 0.58, "isotope": "49Ti", "quadrupole_coupling_size_MHz": 6.7, "highest_NQR_line_MHz": 1.39}, "V1": {"Vzz_1e21_V_per_m2": 1.31, "asymmetry": 0.65, "isotope": "51V", "quadrupole_coupling_size_MHz": 1.64, "highest_NQR_line_MHz": 0.336}, "V2": {"Vzz_1e21_V_per_m2": 1.33, "asymmetry": 0.68, "isotope": "51V", "quadrupole_coupling_size_MHz": 1.67, "highest_NQR_line_MHz": 0.341}, "Ga1": {"Vzz_1e21_V_per_m2": -13.1, "asymmetry": 0.19, "Vzz_axis": "at 37° to its shortest bond (to V)", "isotope": "69Ga", "quadrupole_coupling_size_MHz": 54.1, "highest_NQR_line_MHz": 27.2}, "Ga2": {"Vzz_1e21_V_per_m2": -13.2, "asymmetry": 0.2, "Vzz_axis": "at 37° to its shortest bond (to V)", "isotope": "69Ga", "quadrupole_coupling_size_MHz": 54.6, "highest_NQR_line_MHz": 27.5}, "C1": {"Vzz_1e21_V_per_m2": 0.39, "asymmetry": 0.25}, "C2": {"Vzz_1e21_V_per_m2": 0.29, "asymmetry": 0.66}}}, "structure": {"cell": {"a": 8.862, "b": 5.118, "c": 13.322, "beta": 102.91}, "sites": [["Ti", "8f", 0.0497, 0.0818, 0.9053], ["V", "8f", 0.1109, 0.4126, 0.0828], ["V", "8f", 0.2243, 0.4186, 0.4172], ["Ga", "4e", 0, 0.55, 0.25], ["Ga", "8f", 0.1839, 0.0998, 0.2511], ["C", "4c", 0.25, 0.25, 0], ["C", "8f", 0.0846, 0.2535, 0.5]], "relaxed_in": "r²SCAN", "starting_structure": "a calculated one from the Open Quantum Materials Database"}, "ground_state": {"method": "r²SCAN", "program": "dft", "energy_above_hull_meV_per_atom": 0, "magnetic_order": "none"}, "notes_on_the_results": {"notes": ["By Löwdin's projections, Ga1's p orbital along the axis of Vzz holds 1.04 electrons, and the two across it 0.68 each on average; Ga2's p orbital along the axis of Vzz holds 1.04 electrons, and the two across it 0.69 each on average. These counts move charge from anions to cations, so they compare only between sites with like neighbours, and to about 0.03 electron. In our tests such counts followed large changes of a gradient, but not always those of about 10%.", "At Ti, V1, V2, C1 and C2, a coarser mesh of k-points may change the gradient by up to a quarter, or by 0.04 × 10²¹ V/m² where it is small."]}, "run_times": {"this_property": ["r²SCAN single point with electric field gradients, 2 runs (24 atoms): 30 s (297 k-points) and 38 s (676 k-points) on 16 vCPUs.", "r²SCAN single point (24 atoms, 297 k-points): 36 s on 16 vCPUs (AMD EPYC).", "Together these used 28 vCPU-minutes."]}}